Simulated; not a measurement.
{"formula": "NaBiO3", "space_group": "R-3", "property": "relaxed structure and ground state", "method": {"name": "r²SCAN0", "program": "dft", "in_general": "The crystal is relaxed with density functional theory in a plane-wave PAW code, using r²SCAN0, a hybrid of r²SCAN with a quarter of exact exchange, with spin. DFT starts from a learned potential's guess (PET-MAD or PET-OMat) where that lies near the starting structure, and from the starting structure too where the guess goes far. A few collinear magnetic orders are tried wherever a moment survives, and the relaxation keeps the starting symmetry unless such an order lowers it. All this is at 0 K, for perfectly ordered crystals, without zero-point energy, spin–orbit coupling, a Hubbard U or long-range dispersion forces. Here r²SCAN relaxes each crystal first and searches its magnetic orders. r²SCAN0 then relaxes it again on a coarser k-mesh, and its energy is corrected to the usual mesh by the change that r²SCAN shows between the two. In HSE06, where we tested it, that leaves an error of about 2 meV per atom in an insulator, and up to 20 in a metal. Where both functionals give a crystal no moments and a gap of over 0.15 eV, and r²SCAN shows that the coarser mesh displaces its structure, that is corrected in the same way."}, "structure": {"cell": {"a": 5.52, "c": 15.822}, "sites": [["Na", "6c", 0, 0, 0.1391], ["Bi", "6c", 0, 0, 0.3429], ["O", "18f", 0.0157, 0.3867, 0.9267]], "relaxed_in": "r²SCAN0", "starting_structure": "a measured one from the Crystallography Open Database", "before_relaxation": {"space_group": "R-3", "cell": {"a": 5.567, "c": 15.989}, "sites": [["Na", "6c", 0, 0, 0.1446], ["Bi", "6c", 0, 0, 0.3428], ["O", "18f", 0.0174, 0.3888, 0.9256]]}}, "values": {"volume_Å3_per_atom": 13.92, "density_g_per_cm3": 6.68, "formation_energy_eV_per_atom": -1.187, "band_gap_eV": 3.89, "least_direct_gap_eV": 3.97, "magnetic_order": "none"}, "measured": ["Measured at an unlisted temperature: a = 5.567 Å and c = 15.989 Å (Kumada et al., Materials Research Bulletin 35, 2397, 2000; COD 1526788). The relaxed volume is 2.7% smaller. In the measured cell, the relaxed fractional coordinates put every atom within 0.09 Å of its measured place."], "notes_on_the_results": {"notes": ["Relaxed NaBiO₃: space group R-3, 10 atoms in the primitive cell, 13.92 Å³ per atom, 6.68 g/cm³", "Neighbours: Na has 6 O (3 at 2.34 and 3 at 2.53 Å) [NaO₆ octahedron, angles 69 to 102°]. Bi has 6 O (3 at 2.06 and 3 at 2.11 Å) [BiO₆ octahedron, angles 80 to 98°]. O has 2 Bi at 2.06 and 2.11 Å (100° apart) and 2 Na at 2.34 and 2.53 Å. The shortest Bi–Bi distance is 3.20 Å, Na–Bi 3.22 Å and Na–Na 3.30 Å.", "Formation energy: −1.187 eV per atom, from bcc Na (space group Im-3m), rhombohedral Bi (space group R-3m) and O₂ molecules.", "Magnetism: no moments.", "r²SCAN had relaxed the crystal to 14.32 Å³ per atom.", "Band gap (r²SCAN0): 3.89 eV, indirect, from a point near k = (0.25, 0.25, 0) to Γ. The least direct gap is 3.97 eV, at Γ. On this structure r²SCAN's gap is 1.97 eV, from a point near k = (0.56, −0.36, 0.33) to Γ, and its least direct gap is 2.12 eV. Here k is in the reciprocal axes of the conventional cell."]}, "run_times": {"this_calculation": ["r²SCAN single point, 4 runs (10 atoms): from 5 s (50 k-points) to 18 s (320 k-points) on 4 vCPUs (Intel Xeon), summing to 39 s.", "r²SCAN relaxation (10 atoms, 4×4×4 k-mesh, 5 steps): 6 s on 4 vCPUs (Intel Xeon).", "r²SCAN0 relaxation (10 atoms, 50 k-points, 6 steps): 25 s on 16 vCPUs (AMD EPYC).", "r²SCAN single point with band energies, 2 runs (10 atoms, 4×4×4 k-mesh): 7 s (bands at 41 k-points) and 9 s (bands at 89 k-points) on 4 vCPUs (Intel Xeon).", "r²SCAN0 single point with band energies (10 atoms, 4×4×4 k-mesh, bands at 2 k-points): 17 s on 16 vCPUs (Intel Xeon).", "Together these used 15 vCPU-minutes."]}}